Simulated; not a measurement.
{"material": "monolayer TiS₃ on Ti(11-20)", "family": "contacts to monolayer semiconductors", "design": {"channel": "TiS3", "contact": "Ti", "face": "(11-20)"}, "system": "monolayer TiS₃ on Ti(11-20)", "channel": "TiS₃", "contact": "Ti", "contact_structure": "hcp", "contact_face": "(11-20)", "method": "One unstrained sheet on a slab of the contact, relaxed in r²SCAN+rVV10 by our DFT code, with 0.1 eV of Gaussian smearing, from a structure that the learned potential PET-MAD had chosen and relaxed. The free sheet's HSE06 band edges, with spin–orbit shifts from r²SCAN in VASP, are placed by the electrostatic potential at the sheet's innermost atoms. The values are the cells' weighted mean.", "check_against_measurements": {"summary": "Against published spectra of 18 monolayers on clean conductors (such as those of Bruix et al.), hole barriers were 0.20 eV off (root mean square, and 0.64 at worst), and the change from one channel to another 0.13 eV off, while three monolayer transistors' electron barriers (Xing et al. and Liu et al.) were 0.16 to 0.63 eV under the calculated ones. The change from one contact to another is much less sure: in those spectra it was 0.23 eV off, no better than predicting no change (0.20), and in devices, mostly of thicker flakes that were calculated as one sheet, it was 0.34 eV off against 0.42, a gain that rests on one laboratory's series, with only 5 of 14 large calculated changes measured at half their size or more. One more measured contact gave no result, as its relaxation didn't settle. A later comparison, with one spectrum each of MoSSe, WSSe, PtTe₂, phosphorene, arsenene and PbI₂ (such as that of Sakano et al.), was worse: their hole barriers were 0.38 eV off (0.73 for phosphorene), and a change of channel 0.41 eV, against 0.73 for predicting none. Beyond those, only the dichalcogenides of Mo and W, PtSe₂, InSe and GaSe were compared. The other properties, the metallic compounds and most of the other contacts weren't.", "properties": {"electron barrier": {"bar": "missed, with an error of 0.23 eV in a change of contact in spectra, against 0.20 for predicting no change, though it met the bar in devices and, over all the spectra, for a change of channel", "least_change_taken_as_resolved": "0.45 eV"}, "hole barrier": {"bar": "missed, with an error of 0.23 eV in a change of contact in spectra, against 0.20 for predicting no change, though it met the bar in devices and, over all the spectra, for a change of channel", "least_change_taken_as_resolved": "0.45 eV"}}, "failed": {"a barrier's change between two contacts, against spectra": "an error in a change of 0.23 eV, against a bar of 0.40 and 0.20 for predicting no change, though it beat that against devices"}}, "limits": "This is an ideal, clean and static contact to an undoped sheet, unlike a metal that is evaporated straight onto one. The free sheet's edges are moved rigidly, which leaves out the contact's screening of the gap and the mixing of their states. Barriers read from transistors can be far lower. Only pure Fe, Co and Ni have spin, and no charge density wave is looked for. The sheet can shift one thin slab's work function by up to about 0.3 eV.", "notes": ["a spacing that is marked as unreliable counted the atoms within 0.9 Å of the sheet's lowest, and the one beside it is of its whole lowest plane"], "caution": "Some of these results are doubtful; see the notes after them.", "definitions": "The electron barrier is the sheet's conduction edge less the Fermi level, and the hole barrier the Fermi level less its valence edge. The spacing is between the two facing planes of atoms. The work of separation parts the two without letting either relax.", "free_sheet": {"structure": "ZrSe₃ type", "lattice_A": [3.401, 5.006], "ionisation_energy_eV": 5.817, "electron_affinity_eV": 4.702}, "values": {"electron_barrier_eV": -0.016, "hole_barrier_eV": 1.131, "work_function_of_slab_underside_eV": 3.263, "vacuum_level_change_on_adding_sheet_eV": 1.566, "rigid_work_of_separation_J_per_m2": 6.414, "spacing_between_outer_planes_A": 1.558}, "cells": [{"contact_thickness": "6 planes", "contact_strains": [-0.0129, -0.0196], "area_A2": 68.1, "weight": 0.5, "values": {"electron_barrier_eV": -0.097, "hole_barrier_eV": 1.212, "work_function_of_slab_underside_eV": 3.253, "vacuum_level_change_on_adding_sheet_eV": 1.541, "rigid_work_of_separation_J_per_m2": 6.707, "spacing_between_outer_planes_A": 1.508}, "largest_force_eV_per_A": 0.032, "structure_from_learned_potential": {"cell_A": [[0.0, 5.006, 0.0], [-13.604, 0.0, 0.0], [0.0, 0.0, 29.296]], "symbols": ["Ti", "Ti", "S", "S", "S", "S", "S", "S", "Ti", "Ti", "S", "S", "S", "S", "S", "S", "Ti", "Ti", "S", "S", "S", "S", "S", "S", "Ti", "Ti", "S", "S", "S", "S", "S", "S", "Ti", "Ti", "Ti", "Ti", "Ti", "Ti", "Ti", "Ti", "Ti", "Ti", "Ti", "Ti", "Ti", "Ti", "Ti", "Ti", "Ti", "Ti", "Ti", "Ti", "Ti", "Ti", "Ti", "Ti", "Ti", "Ti", "Ti", "Ti", "Ti", "Ti", "Ti", "Ti", "Ti", "Ti", "Ti", "Ti"], "positions_A": [[-17.569, 5.489, 20.781], [-15.88, 7.943, 18.012], [-17.561, 6.703, 16.557], [-15.885, 6.501, 22.293], [-17.548, 9.149, 16.555], [-15.881, 9.476, 22.296], [-17.496, 7.987, 19.902], [-15.881, 5.474, 19.012], [-14.194, 5.488, 20.782], [-12.685, 7.964, 18.185], [-14.201, 6.703, 16.555], [-12.489, 6.493, 22.278], [-14.213, 9.146, 16.551], [-12.494, 9.465, 22.268], [-14.265, 7.987, 19.901], [-12.459, 5.485, 18.928], [-10.811, 5.476, 20.773], [-9.077, 8.143, 18.418], [-11.274, 5.551, 15.043], [-9.083, 6.493, 22.228], [-10.685, 8.061, 16.686], [-9.079, 9.465, 22.228], [-10.907, 7.983, 19.926], [-9.079, 5.527, 18.899], [-7.348, 5.477, 20.774], [-5.471, 7.962, 18.185], [-6.87, 5.55, 15.043], [-5.676, 6.494, 22.278], [-7.471, 8.058, 16.686], [-5.663, 9.467, 22.269], [-7.25, 7.983, 19.928], [-5.701, 5.486, 18.928], [-0.079, 0.403, 14.59], [-4.459, 0.408, 14.589], [-9.073, -0.632, 15.305], [-2.28, 2.84, 15.01], [-6.64, 3.108, 14.404], [-11.493, 3.111, 14.393], [-0.149, 2.6, 12.807], [-4.395, 2.598, 12.799], [-9.068, 2.719, 12.928], [-2.268, 0.667, 12.911], [-6.845, 0.781, 12.723], [-11.29, 0.782, 12.72], [0.0, 0.0, 11.365], [-4.535, 0.0, 11.365], [-9.07, 0.0, 11.365], [-2.267, 3.337, 11.365], [-6.802, 3.337, 11.365], [-11.337, 3.337, 11.365], [0.0, 2.503, 9.855], [-4.535, 2.503, 9.855], [-9.07, 2.503, 9.855], [-2.267, 0.834, 9.855], [-6.802, 0.834, 9.855], [-11.337, 0.834, 9.855], [0.0, 0.0, 8.366], [-4.535, 0.0, 8.366], [-9.07, 0.0, 8.366], [-2.267, 3.337, 8.366], [-6.802, 3.337, 8.366], [-11.337, 3.337, 8.366], [0.0, 2.503, 7.0], [-4.535, 2.503, 7.0], [-9.07, 2.503, 7.0], [-2.267, 0.834, 7.0], [-6.802, 0.834, 7.0], [-11.337, 0.834, 7.0]]}, "structure_after_dft": {"cell_A": [[0.0, 5.006, 0.0], [-13.604, 0.0, 0.0], [0.0, 0.0, 29.296]], "symbols": ["Ti", "Ti", "S", "S", "S", "S", "S", "S", "Ti", "Ti", "S", "S", "S", "S", "S", "S", "Ti", "Ti", "S", "S", "S", "S", "S", "S", "Ti", "Ti", "S", "S", "S", "S", "S", "S", "Ti", "Ti", "Ti", "Ti", "Ti", "Ti", "Ti", "Ti", "Ti", "Ti", "Ti", "Ti", "Ti", "Ti", "Ti", "Ti", "Ti", "Ti", "Ti", "Ti", "Ti", "Ti", "Ti", "Ti", "Ti", "Ti", "Ti", "Ti", "Ti", "Ti", "Ti", "Ti", "Ti", "Ti", "Ti", "Ti"], "positions_A": [[-17.552, 5.481, 20.684], [-15.875, 7.889, 17.974], [-17.568, 6.687, 16.452], [-15.877, 6.506, 22.2], [-17.557, 9.046, 16.458], [-15.877, 9.484, 22.232], [-17.495, 7.982, 19.83], [-15.876, 5.445, 18.911], [-14.201, 5.481, 20.685], [-12.71, 7.886, 18.092], [-14.182, 6.686, 16.452], [-12.496, 6.481, 22.217], [-14.194, 9.046, 16.458], [-12.504, 9.456, 22.211], [-14.257, 7.981, 19.831], [-12.456, 5.456, 18.846], [-10.815, 5.453, 20.72], [-9.075, 8.25, 18.494], [-11.33, 5.534, 15.112], [-9.074, 6.471, 22.199], [-10.632, 8.088, 16.714], [-9.074, 9.448, 22.198], [-10.93, 7.959, 19.898], [-9.075, 5.556, 18.877], [-7.334, 5.454, 20.719], [-5.437, 7.886, 18.092], [-6.813, 5.533, 15.112], [-5.653, 6.481, 22.216], [-7.516, 8.087, 16.716], [-5.645, 9.457, 22.21], [-7.218, 7.959, 19.897], [-5.692, 5.456, 18.845], [-0.078, 0.312, 14.47], [-4.459, 0.314, 14.469], [-9.071, -0.507, 15.246], [-2.271, 2.755, 14.96], [-6.699, 3.056, 14.459], [-11.439, 3.058, 14.453], [-0.074, 2.589, 12.804], [-4.462, 2.588, 12.803], [-9.069, 2.744, 12.967], [-2.268, 0.779, 12.841], [-6.913, 0.757, 12.784], [-11.226, 0.758, 12.783], [0.0, 0.0, 11.388], [-4.535, 0.0, 11.388], [-9.07, 0.0, 11.388], [-2.267, 3.337, 11.388], [-6.802, 3.337, 11.388], [-11.337, 3.337, 11.388], [0.0, 2.503, 9.928], [-4.535, 2.503, 9.928], [-9.07, 2.503, 9.928], [-2.267, 0.834, 9.928], [-6.802, 0.834, 9.928], [-11.337, 0.834, 9.928], [0.0, 0.0, 8.465], [-4.535, 0.0, 8.465], [-9.07, 0.0, 8.465], [-2.267, 3.337, 8.465], [-6.802, 3.337, 8.465], [-11.337, 3.337, 8.465], [0.0, 2.503, 7.095], [-4.535, 2.503, 7.095], [-9.07, 2.503, 7.095], [-2.267, 0.834, 7.095], [-6.802, 0.834, 7.095], [-11.337, 0.834, 7.095]]}}, {"contact_thickness": "7 planes", "contact_strains": [-0.0129, -0.0196], "area_A2": 68.1, "weight": 0.5, "values": {"electron_barrier_eV": 0.065, "hole_barrier_eV": 1.05, "work_function_of_slab_underside_eV": 3.273, "vacuum_level_change_on_adding_sheet_eV": 1.59, "rigid_work_of_separation_J_per_m2": 6.121, "spacing_between_outer_planes_A": 1.609}, "largest_force_eV_per_A": 0.019, "structure_from_learned_potential": {"cell_A": [[0.0, 5.006, 0.0], [-13.604, 0.0, 0.0], [0.0, 0.0, 30.884]], "symbols": ["Ti", "Ti", "S", "S", "S", "S", "S", "S", "Ti", "Ti", "S", "S", "S", "S", "S", "S", "Ti", "Ti", "S", "S", "S", "S", "S", "S", "Ti", "Ti", "S", "S", "S", "S", "S", "S", "Ti", "Ti", "Ti", "Ti", "Ti", "Ti", "Ti", "Ti", "Ti", "Ti", "Ti", "Ti", "Ti", "Ti", "Ti", "Ti", "Ti", "Ti", "Ti", "Ti", "Ti", "Ti", "Ti", "Ti", "Ti", "Ti", "Ti", "Ti", "Ti", "Ti", "Ti", "Ti", "Ti", "Ti", "Ti", "Ti", "Ti", "Ti", "Ti", "Ti", "Ti", "Ti"], "positions_A": [[-22.268, 3.326, 22.383], [-20.544, 5.648, 19.766], [-22.325, 5.604, 18.249], [-20.518, 4.344, 23.786], [-22.598, 8.049, 16.561], [-20.508, 7.315, 23.799], [-22.276, 5.795, 21.488], [-20.653, 3.264, 20.529], [-18.848, 3.339, 22.24], [-17.269, 5.772, 19.518], [-19.132, 4.341, 18.05], [-17.167, 4.347, 23.746], [-19.097, 6.846, 18.033], [-17.159, 7.316, 23.722], [-18.777, 5.827, 21.367], [-17.136, 3.34, 20.391], [-15.466, 3.347, 22.253], [-13.618, 5.836, 19.709], [-16.0, 4.93, 16.57], [-13.816, 4.357, 23.828], [-15.163, 6.969, 18.284], [-13.807, 7.328, 23.802], [-15.505, 5.815, 21.274], [-13.714, 3.367, 20.574], [-12.063, 3.356, 22.387], [-10.44, 5.712, 19.821], [-12.147, 4.488, 18.112], [-10.357, 4.353, 23.88], [-11.976, 6.962, 18.143], [-10.354, 7.324, 23.884], [-12.084, 5.852, 21.54], [-10.327, 3.3, 20.56], [0.048, 0.83, 16.576], [-4.71, 0.515, 16.118], [-8.982, 0.379, 15.874], [-2.368, 2.616, 16.162], [-6.557, 3.032, 16.097], [-11.43, 3.188, 16.135], [-0.055, 2.649, 14.413], [-4.503, 2.531, 14.247], [-9.082, 2.607, 14.241], [-2.194, 0.626, 14.325], [-6.762, 0.786, 14.263], [-11.452, 0.758, 14.377], [0.0, 0.0, 12.842], [-4.535, 0.0, 12.842], [-9.07, 0.0, 12.842], [-2.267, 3.337, 12.842], [-6.802, 3.337, 12.842], [-11.337, 3.337, 12.842], [0.0, 2.503, 11.378], [-4.535, 2.503, 11.378], [-9.07, 2.503, 11.378], [-2.267, 0.834, 11.378], [-6.802, 0.834, 11.378], [-11.337, 0.834, 11.378], [0.0, 0.0, 9.846], [-4.535, 0.0, 9.846], [-9.07, 0.0, 9.846], [-2.267, 3.337, 9.846], [-6.802, 3.337, 9.846], [-11.337, 3.337, 9.846], [0.0, 2.503, 8.366], [-4.535, 2.503, 8.366], [-9.07, 2.503, 8.366], [-2.267, 0.834, 8.366], [-6.802, 0.834, 8.366], [-11.337, 0.834, 8.366], [0.0, 0.0, 7.0], [-4.535, 0.0, 7.0], [-9.07, 0.0, 7.0], [-2.267, 3.337, 7.0], [-6.802, 3.337, 7.0], [-11.337, 3.337, 7.0]]}, "structure_after_dft": {"cell_A": [[0.0, 5.006, 0.0], [-13.604, 0.0, 0.0], [0.0, 0.0, 30.884]], "symbols": ["Ti", "Ti", "S", "S", "S", "S", "S", "S", "Ti", "Ti", "S", "S", "S", "S", "S", "S", "Ti", "Ti", "S", "S", "S", "S", "S", "S", "Ti", "Ti", "S", "S", "S", "S", "S", "S", "Ti", "Ti", "Ti", "Ti", "Ti", "Ti", "Ti", "Ti", "Ti", "Ti", "Ti", "Ti", "Ti", "Ti", "Ti", "Ti", "Ti", "Ti", "Ti", "Ti", "Ti", "Ti", "Ti", "Ti", "Ti", "Ti", "Ti", "Ti", "Ti", "Ti", "Ti", "Ti", "Ti", "Ti", "Ti", "Ti", "Ti", "Ti", "Ti", "Ti", "Ti", "Ti"], "positions_A": [[-22.204, 3.333, 22.323], [-20.49, 5.754, 19.781], [-22.213, 5.614, 18.247], [-20.411, 4.343, 23.684], [-22.572, 8.051, 16.594], [-20.409, 7.316, 23.709], [-22.236, 5.822, 21.446], [-20.6, 3.278, 20.463], [-18.752, 3.315, 22.108], [-17.059, 5.859, 19.258], [-19.105, 4.442, 18.035], [-17.093, 4.323, 23.634], [-19.09, 6.906, 17.997], [-17.065, 7.294, 23.59], [-18.627, 5.8, 21.226], [-17.046, 3.336, 20.26], [-15.38, 3.346, 22.128], [-13.551, 5.896, 19.652], [-16.035, 4.938, 16.794], [-13.762, 4.396, 23.726], [-15.052, 7.131, 18.229], [-13.734, 7.367, 23.736], [-15.415, 5.822, 21.168], [-13.595, 3.395, 20.495], [-11.983, 3.392, 22.325], [-10.445, 5.729, 19.705], [-12.045, 4.606, 18.006], [-10.28, 4.388, 23.825], [-11.87, 6.974, 18.04], [-10.283, 7.356, 23.842], [-11.997, 5.91, 21.484], [-10.269, 3.325, 20.483], [-0.028, 0.858, 16.598], [-4.69, 0.604, 16.109], [-9.019, 0.392, 15.903], [-2.398, 2.692, 16.153], [-6.552, 3.095, 16.012], [-11.384, 3.235, 16.027], [-0.087, 2.621, 14.412], [-4.464, 2.532, 14.25], [-9.063, 2.61, 14.259], [-2.211, 0.578, 14.423], [-6.78, 0.824, 14.283], [-11.424, 0.793, 14.38], [0.0, 0.0, 12.887], [-4.535, 0.0, 12.887], [-9.07, 0.0, 12.887], [-2.267, 3.337, 12.887], [-6.802, 3.337, 12.887], [-11.337, 3.337, 12.887], [0.0, 2.503, 11.419], [-4.535, 2.503, 11.419], [-9.07, 2.503, 11.419], [-2.267, 0.834, 11.419], [-6.802, 0.834, 11.419], [-11.337, 0.834, 11.419], [0.0, 0.0, 9.954], [-4.535, 0.0, 9.954], [-9.07, 0.0, 9.954], [-2.267, 3.337, 9.954], [-6.802, 3.337, 9.954], [-11.337, 3.337, 9.954], [0.0, 2.503, 8.489], [-4.535, 2.503, 8.489], [-9.07, 2.503, 8.489], [-2.267, 0.834, 8.489], [-6.802, 0.834, 8.489], [-11.337, 0.834, 8.489], [0.0, 0.0, 7.114], [-4.535, 0.0, 7.114], [-9.07, 0.0, 7.114], [-2.267, 3.337, 7.114], [-6.802, 3.337, 7.114], [-11.337, 3.337, 7.114]]}}], "notes_on_the_results": {"notes": ["in the first cell, the contact's top atoms have rearranged, by up to 0.75 Å over the learned potential's relaxation and DFT's, while the slab's underside was held flat, so the barriers and the step in the vacuum level include any change that this makes in the contact", "in the first cell, the atoms of the sheet's lowest plane differ in height by 1.6 Å, so the barriers are means over unlike places", "in the second cell, the contact's top atoms have rearranged, by up to 0.46 Å over the learned potential's relaxation and DFT's, while the slab's underside was held flat, so the barriers and the step in the vacuum level include any change that this makes in the contact", "in the second cell, the atoms of the sheet's lowest plane differ in height by 1.7 Å, so the barriers are means over unlike places", "in the slab's own method the sheet's conduction edge lies at −0.39 eV from the Fermi level, so with 0.1 eV of smearing electrons enter that band and hold the Fermi level there; the electron barrier uses HSE06's edge with its spin–orbit shift, which lies at +0.37 eV from that one", "a bond in the sheet has changed by over 10%, so the barriers only say where the free sheet's edges would lie"]}, "run_times": ["starting structure from the learned potential PET-MAD, 2 runs (68 to 74 atoms): 79 to 107 s each on 16 vCPUs (AMD EPYC, Intel Xeon).", "r²SCAN+rVV10 relaxation in our DFT code, 2 runs (68 to 74 atoms): 334 to 577 s each on 16 vCPUs (AMD EPYC).", "r²SCAN+rVV10 single point in our DFT code, 2 runs (68 to 74 atoms): 103 to 105 s each on 60 vCPUs (AMD EPYC).", "r²SCAN+rVV10 single points on the whole and its two parts in our DFT code, 2 runs (68 to 74 atoms): 157 to 219 s each on 16 vCPUs (AMD EPYC)."]}